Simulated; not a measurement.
{"property": "hyperfine couplings of a paramagnetic defect, as ESR and ENDOR would see them", "host": "wurtzite AlN", "formula": "AlN", "defect": "Ru on a site of Al", "symbol": "Ru_Al", "charge": 0, "spin_S": "1/2", "method": "Every coupling is calculated by DFT, and not measured, in the plane-wave PAW program VASP 6.6.1 (a patched build), with the tensors as in Szász, Hornos, Marsman and Gali (Phys. Rev. B 88, 075202). Each is under its method's name: the screened hybrid HSE06; DD-PBE0, an unscreened hybrid with a share of 1/ε∞ = 0.236 of exact exchange (with ε∞ from r²SCAN in our DFT code); the meta-GGA r²SCAN; or the GGA PBEsol. With less exact exchange a trapped carrier tends to spread further. The cell has 160 sites, on r²SCAN's lattice from our DFT code, with the Γ point alone, a cutoff of 400 eV and the PAW files Al_GW, N and Ru_sv_GW. The starting structure and the spin came from an earlier search over sites, shapes and spins, in r²SCAN and HSE06 in our DFT code. That state was first relaxed more tightly in HSE06 in that program. HSE06 relaxed it at that spin, aiming at forces under 0.05 eV/Å. Each method was then made self-consistent at that one structure and spin, from HSE06's orbitals. To show the one k-point's error, which is probably smaller in the hybrids, PBEsol was also run on a 2×2×2 Monkhorst–Pack mesh. The contact term includes VASP's perturbative term for the core's polarisation at N and Ru, which VASP finds with a GGA's potential in every method. It leaves out the frozen core's polarisation at Al. The calculation is scalar-relativistic, with no spin–orbit coupling, and so has no g shift and no orbital term. It has no vibrations either. Nuclear spins, moments and abundances are from EasySpin's table, after Stone (IAEA INDC(NDS)-0658 and 0650).", "lab_check": "For transition-metal guests' own nuclei, the method missed its check against 28 measured couplings: HSE06's median error in a coupling's size was 39%, with 8 within 30%. DD-PBE0's was 39%, r²SCAN's 51% and PBEsol's 48%. Even the 16 d³ and d⁵ ions of V to Fe, which have little orbital moment, were all too small in size in HSE06, by 30 to 57%. The 5 d⁷ and d⁸ ions of Co, Ni and Cu, whose orbital term is left out, were all too large, by 15 to 216%. For nuclei other than transition-metal guests' own, the method passed its check against 73 measured couplings of 45 centres: HSE06's median error in a coupling's size was 7%, with 65 within 30%. DD-PBE0's was 7%, r²SCAN's 10% and PBEsol's 19%. HSE06's median error in 16 measured quadrupole couplings' sizes was 8%, and 58 of 71 centres had the point group of their source's model. Signs weren't checked, and many of the measured values were read from abstracts or from others' tables. Another 8 measured centres have no finished calculation.", "known_error": "In tests in HSE06 on a few centres, the largest coupling of the atom with the most spin changed by up to 7% in a cell twice as large (5 centres, in SiC, AlN, Si₃N₄ and HfO₂), by up to 3% with a higher cutoff and finer grids (9 centres), and by under 1% when relaxed further (10). In the first two of those tests, weaker couplings changed by up to 11% and 6%. All of those were at the Γ point. For five more centres in smaller cells of InGaZnO₄, In₂O₃ and ZnO, three of them at a mean-value point, the higher cutoff and finer grids changed none by over 4%. In narrower gaps the spin reaches further, and the errors are larger: for Se⁺ in Si, in PBEsol, 512 sites on a mesh changed the nearest Si's coupling by about 20%, and a weaker one by over a factor of two. Each PAW file was tested on a few small radicals or free ions, against all-electron X2C in PySCF in the same functional, with the coupling's operator by our own code. Each isotope below has VASP's error in a for the worst test with s-like spin, and for the worst with pure p or d spin, whose a comes from polarisation alone, where there was such a test. Those errors are percentages of the all-electron HSE06 value, and a positive one lies on the side away from zero. With p or d spin, much of r²SCAN's and PBEsol's difference from HSE06 in a is this error in the core's treatment, so b and the atoms' spins compare the functionals more fairly. The field gradients weren't tested in that way. Quadrupole couplings of B, Zn, Ga, Ge and In may be somewhat off. Searching 47 defects again, with three times the random moves, found a state that was over 0.1 eV lower at 5 of their 154 stable charges (3%), all in oxides.", "definitions": "Couplings are for H = S·A·I, with the state's whole spin S, and include the sign of the isotope's magnetic moment. The isotropic part a is the contact term. The axial part b is half of the dipolar principal value of largest size, so an axial tensor has a + 2b along its axis and a − b across it. At g = 2, 28.0 MHz splits a line by 1 mT. Vzz is the electric field gradient's principal value of largest size, and η is |Vxx − Vyy|/|Vzz|. In the methods other than HSE06, b and Vzz are from the principal values whose axes lie nearest to HSE06's. An atom's spin is the net spin, in electrons, of all the space that is nearer to it than to any other atom, so a vacancy's is shared among its neighbours. The parts by angular momentum are those within its PAW sphere, which misses much of a diffuse orbital and can take in some of a neighbour's. Places are in Å from the defect's middle. They and the axes are in the Cartesian frame of the primitive cell below. A small v is a vacancy.", "notes": ["Spin lies in the d shell of Ru. Except in high-spin d⁵ and octahedral d³, the missing orbital term can change its couplings by up to a factor of three, or even their sign.", "The quadrupole coupling of Al may be somewhat too small, through its PAW file.", "The quadrupole coupling of Ru may be somewhat off, through its PAW file."], "structure_in_HSE06": {"in_words": "One Ru lies on a 4-fold site of Al, with 4 N at 2.01 to 2.10 Å.", "atoms_as_element_x_y_z_spin": ["Ru 0.00 0.00 0.00 0.70", "N -1.66 1.06 -0.40 0.06", "N 1.66 1.07 -0.40 0.06", "N -0.01 -1.98 -0.40 0.07", "N 0.00 0.04 2.10 0.01"]}, "spin_on_all_atoms_by_element": {"HSE06": {"Al": 0.07, "N": 0.23, "Ru": 0.7}, "DD-PBE0": {"Al": 0.07, "N": 0.23, "Ru": 0.7}, "r²SCAN": {"Al": 0.07, "N": 0.26, "Ru": 0.67}, "PBEsol": {"Al": 0.1, "N": 0.29, "Ru": 0.62}, "PBEsol on the mesh": {"Al": 0.1, "N": 0.29, "Ru": 0.62}}, "isotopes": {"¹⁰¹Ru": {"I": "5/2", "γ/2π_MHz/T": -2.195, "Q_barn": 0.46, "natural_abundance_percent": 17.06, "tests_on_radicals": {"with pure d spin": {"all_electron_a_in_HSE06_MHz": 149, "VASP's_error_percent": {"HSE06": 1, "r²SCAN": 4, "PBEsol": 0}}}}, "²⁷Al": {"I": "5/2", "γ/2π_MHz/T": 11.103, "Q_barn": 0.1466, "natural_abundance_percent": 100.0, "tests_on_radicals": {"with s-like spin": {"all_electron_a_in_HSE06_MHz": 640, "VASP's_error_percent": {"HSE06": -1, "r²SCAN": -5, "PBEsol": 0}}, "with pure p spin": {"all_electron_a_in_HSE06_MHz": -118, "VASP's_error_percent": {"HSE06": 4, "r²SCAN": 11, "PBEsol": -4}}, "VASP's_error_in_b_in_HSE06_percent": 0}}, "¹⁴N": {"I": "1", "γ/2π_MHz/T": 3.078, "Q_barn": 0.02044, "natural_abundance_percent": 99.632, "tests_on_radicals": {"with s-like spin": {"all_electron_a_in_HSE06_MHz": 127, "VASP's_error_percent": {"HSE06": 2, "r²SCAN": 13, "PBEsol": 5}}, "with pure p spin": {"all_electron_a_in_HSE06_MHz": 26.2, "VASP's_error_percent": {"HSE06": 6, "r²SCAN": 67, "PBEsol": 22}}, "VASP's_error_in_b_in_HSE06_percent": 3}}}, "about_the_shells": "No symmetry was imposed on the runs. The approximate point group has those of the crystal's operations that keep the nearby atoms within 0.07 Å (0.2 Å in a flexible network, if its bonds match), and the main spins and their couplings within 15%, in HSE06 or on a mesh if one was run. Spins and tensors are averaged over it, since the supercell and its k-point often have less symmetry than the defect. Where they split like nuclei by more than that, the group found is too low. A shell is the nuclei of one element that lie about as far from the defect's middle and whose principal values match within about 5% of the largest, by symmetry or by chance. Its values are their mean, and its place, neighbours and axis are those of one of them. Only the defect's own atoms, those with the most spin and the most strongly coupled are given, and none that lies nearly as close to the defect's image in the next cell. The values are for one frozen structure, whose spin can be gathered on fewer atoms than ESR finds. A real centre that hops or tunnels between like distortions shows their average, and one on another of the host's sites may differ.", "approximate_point_group": "Cs", "shells": [{"nucleus": "¹⁰¹Ru", "count": 1, "role": "the defect's own and the one with the most spin in HSE06", "place_Å": "0.00 0.00 0.00", "neighbours": "4 N at 2.01 to 2.10 Å", "spin_on_each_atom": {"HSE06": 0.699, "DD-PBE0": 0.696, "r²SCAN": 0.667, "PBEsol": 0.616, "PBEsol on the mesh": 0.617}, "spin_in_its_sphere_in_HSE06": {"s": 0.003, "p": 0.024, "d": 0.602}, "isotropic_a_MHz": {"HSE06": 51.7, "DD-PBE0": 53.7, "r²SCAN": 60.9, "PBEsol": 27.4, "PBEsol on the mesh": 27.5}, "core's_part_of_a_in_HSE06_MHz": 17.4, "axial_b_MHz": {"HSE06": 27.8, "DD-PBE0": 27.6, "r²SCAN": 22.2, "PBEsol": 28.5, "PBEsol on the mesh": 28.4}, "principal_values_in_HSE06_MHz": [107, 45.5, 2.23], "axis_of_b_in_HSE06": "0.00 -0.19 0.98", "quadrupole_coupling_eQVzz/h_MHz": {"HSE06": -128, "DD-PBE0": -128, "r²SCAN": -126, "PBEsol": -115, "PBEsol on the mesh": -113}, "η_in_HSE06": 0.57}, {"nucleus": "²⁷Al", "count": 2, "place_Å": "-1.56 2.80 0.24", "from_the_nearest_atom_with_the_most_spin_Å": 3.22, "neighbours": "4 N at 1.85 to 1.89 Å", "spin_on_each_atom": {"HSE06": 0.015, "DD-PBE0": 0.016, "r²SCAN": 0.016, "PBEsol": 0.019, "PBEsol on the mesh": 0.019}, "spin_in_its_sphere_in_HSE06": {"s": 0.002, "p": 0.003, "d": 0.004}, "isotropic_a_MHz": {"HSE06": 21.8, "DD-PBE0": 22.1, "r²SCAN": 22.8, "PBEsol": 28.2, "PBEsol on the mesh": 27.3}, "axial_b_MHz": {"HSE06": 1.63, "DD-PBE0": 1.65, "r²SCAN": 1.76, "PBEsol": 1.75, "PBEsol on the mesh": 1.74}, "principal_values_in_HSE06_MHz": [25.0, 20.4, 19.9], "axis_of_b_in_HSE06": "0.35 0.73 0.58", "quadrupole_coupling_eQVzz/h_MHz": {"HSE06": -2.27, "DD-PBE0": -2.27, "r²SCAN": -2.22, "PBEsol": -2.23, "PBEsol on the mesh": -2.23}, "η_in_HSE06": 0.31}, {"nucleus": "¹⁴N", "count": 1, "place_Å": "-0.01 -1.98 -0.40", "from_the_nearest_atom_with_the_most_spin_Å": 2.02, "neighbours": "3 Al at 1.85 to 1.88 Å and 1 Ru at 2.02 Å", "spin_on_each_atom": {"HSE06": 0.07, "DD-PBE0": 0.07, "r²SCAN": 0.069, "PBEsol": 0.083, "PBEsol on the mesh": 0.083}, "spin_in_its_sphere_in_HSE06": {"s": 0.004, "p": 0.034}, "isotropic_a_MHz": {"HSE06": 9.75, "DD-PBE0": 9.59, "r²SCAN": 10.8, "PBEsol": 6.87, "PBEsol on the mesh": 7.3}, "core's_part_of_a_in_HSE06_MHz": -2.68, "axial_b_MHz": {"HSE06": 4.43, "DD-PBE0": 4.43, "r²SCAN": 5.02, "PBEsol": 4.31, "PBEsol on the mesh": 4.28}, "principal_values_in_HSE06_MHz": [18.6, 5.87, 4.76], "axis_of_b_in_HSE06": "0.00 1.00 0.00", "quadrupole_coupling_eQVzz/h_MHz": {"HSE06": -0.86, "DD-PBE0": -0.86, "r²SCAN": -0.88, "PBEsol": -0.96, "PBEsol on the mesh": -0.99}, "η_in_HSE06": 0.41}, {"nucleus": "²⁷Al", "count": 2, "place_Å": "-3.13 0.06 0.23", "from_the_nearest_atom_with_the_most_spin_Å": 3.14, "neighbours": "4 N at 1.88 to 1.89 Å", "spin_on_each_atom": {"HSE06": 0.004, "DD-PBE0": 0.004, "r²SCAN": 0.005, "PBEsol": 0.006, "PBEsol on the mesh": 0.006}, "spin_in_its_sphere_in_HSE06": {"s": 0.001, "p": 0.001}, "isotropic_a_MHz": {"HSE06": 12.3, "DD-PBE0": 12.5, "r²SCAN": 13.3, "PBEsol": 15.8, "PBEsol on the mesh": 15.2}, "axial_b_MHz": {"HSE06": 0.88, "DD-PBE0": 0.89, "r²SCAN": 0.86, "PBEsol": 0.97, "PBEsol on the mesh": 1.0}, "principal_values_in_HSE06_MHz": [14.0, 11.5, 11.3], "axis_of_b_in_HSE06": "0.89 0.21 -0.41", "quadrupole_coupling_eQVzz/h_MHz": {"HSE06": -1.66, "DD-PBE0": -1.66, "r²SCAN": -1.65, "PBEsol": -1.72, "PBEsol on the mesh": -1.64}, "η_in_HSE06": 0.41}, {"nucleus": "²⁷Al", "count": 1, "place_Å": "-0.01 -1.74 2.69", "from_the_nearest_atom_with_the_most_spin_Å": 3.2, "neighbours": "4 N at 1.88 to 1.91 Å", "spin_on_each_atom": {"HSE06": 0.004, "DD-PBE0": 0.004, "r²SCAN": 0.004, "PBEsol": 0.004, "PBEsol on the mesh": 0.004}, "spin_in_its_sphere_in_HSE06": {"s": 0.001, "p": 0.001, "d": 0.001}, "isotropic_a_MHz": {"HSE06": 10.5, "DD-PBE0": 10.6, "r²SCAN": 11.3, "PBEsol": 12.7, "PBEsol on the mesh": 13.1}, "axial_b_MHz": {"HSE06": 0.76, "DD-PBE0": 0.77, "r²SCAN": 0.79, "PBEsol": 0.83, "PBEsol on the mesh": 0.82}, "principal_values_in_HSE06_MHz": [12.0, 9.96, 9.51], "axis_of_b_in_HSE06": "0.00 0.89 -0.45", "quadrupole_coupling_eQVzz/h_MHz": {"HSE06": 3.07, "DD-PBE0": 3.07, "r²SCAN": 3.01, "PBEsol": 3.03, "PBEsol on the mesh": 2.97}, "η_in_HSE06": 0.37}, {"nucleus": "¹⁴N", "count": 2, "place_Å": "-1.66 1.06 -0.40", "from_the_nearest_atom_with_the_most_spin_Å": 2.01, "neighbours": "3 Al at 1.85 to 1.88 Å and 1 Ru at 2.01 Å", "spin_on_each_atom": {"HSE06": 0.059, "DD-PBE0": 0.06, "r²SCAN": 0.068, "PBEsol": 0.072, "PBEsol on the mesh": 0.072}, "spin_in_its_sphere_in_HSE06": {"s": 0.002, "p": 0.028}, "isotropic_a_MHz": {"HSE06": 3.56, "DD-PBE0": 3.56, "r²SCAN": 6.44, "PBEsol": 2.84, "PBEsol on the mesh": 2.86}, "core's_part_of_a_in_HSE06_MHz": -2.28, "axial_b_MHz": {"HSE06": 3.8, "DD-PBE0": 3.81, "r²SCAN": 4.02, "PBEsol": 3.85, "PBEsol on the mesh": 3.84}, "principal_values_in_HSE06_MHz": [11.2, -2.03, 1.56], "axis_of_b_in_HSE06": "-0.11 0.99 -0.03", "quadrupole_coupling_eQVzz/h_MHz": {"HSE06": 1.9, "DD-PBE0": 1.9, "r²SCAN": 1.96, "PBEsol": 1.98, "PBEsol on the mesh": 1.96}, "η_in_HSE06": 0.18}, {"nucleus": "²⁷Al", "count": 2, "place_Å": "1.57 -2.69 0.24", "from_the_nearest_atom_with_the_most_spin_Å": 3.13, "neighbours": "4 N at 1.85 to 1.89 Å", "spin_on_each_atom": {"HSE06": 0.009, "DD-PBE0": 0.009, "r²SCAN": 0.008, "PBEsol": 0.011, "PBEsol on the mesh": 0.011}, "spin_in_its_sphere_in_HSE06": {"s": -0.001, "d": 0.003}, "isotropic_a_MHz": {"HSE06": -8.64, "DD-PBE0": -8.65, "r²SCAN": -11.9, "PBEsol": -4.67, "PBEsol on the mesh": -4.69}, "axial_b_MHz": {"HSE06": 0.78, "DD-PBE0": 0.78, "r²SCAN": 0.93, "PBEsol": 0.77, "PBEsol on the mesh": 0.75}, "principal_values_in_HSE06_MHz": [-9.75, -9.07, -7.08], "axis_of_b_in_HSE06": "0.09 0.98 0.17", "quadrupole_coupling_eQVzz/h_MHz": {"HSE06": -2.1, "DD-PBE0": -2.1, "r²SCAN": -2.06, "PBEsol": -2.12, "PBEsol on the mesh": -2.02}, "η_in_HSE06": 0.76}, {"nucleus": "²⁷Al", "count": 2, "place_Å": "1.54 0.95 2.68", "from_the_nearest_atom_with_the_most_spin_Å": 3.23, "neighbours": "4 N at 1.89 to 1.91 Å", "spin_on_each_atom": {"HSE06": 0.002, "DD-PBE0": 0.002, "r²SCAN": 0.003, "PBEsol": 0.002, "PBEsol on the mesh": 0.002}, "spin_in_its_sphere_in_HSE06": {"p": 0.001}, "isotropic_a_MHz": {"HSE06": 4.14, "DD-PBE0": 4.2, "r²SCAN": 6.36, "PBEsol": 3.44, "PBEsol on the mesh": 3.52}, "axial_b_MHz": {"HSE06": 0.58, "DD-PBE0": 0.58, "r²SCAN": 0.65, "PBEsol": 0.53, "PBEsol on the mesh": 0.52}, "principal_values_in_HSE06_MHz": [5.29, 3.71, 3.4], "axis_of_b_in_HSE06": "0.70 0.28 0.65", "quadrupole_coupling_eQVzz/h_MHz": {"HSE06": 3.02, "DD-PBE0": 3.02, "r²SCAN": 2.96, "PBEsol": 2.98, "PBEsol on the mesh": 2.95}, "η_in_HSE06": 0.34}], "agreement_between_methods": {"about": "Each is against HSE06. The overlap is 1 − Σ|s − s′|/Σ(|s| + |s′|) over all atoms, and is 1 where their spins are the same. The counts and the mean are over the shells above that have a principal value of 5 MHz or more in HSE06, and the mean is of the changes' sizes, in the principal value whose axis lies nearest to that of HSE06's largest. DD-PBE0 has nearly HSE06's share of exact exchange in this host, so their agreement is little test.", "DD-PBE0": {"overlap_of_the_atoms'_spins": 1.0, "shells_with_the_same_sign_of_a": "8 of 8", "same_strongest_shell": true, "mean_change_in_the_largest_principal_value_percent": 1}, "r²SCAN": {"overlap_of_the_atoms'_spins": 0.96, "shells_with_the_same_sign_of_a": "8 of 8", "same_strongest_shell": true, "mean_change_in_the_largest_principal_value_percent": 18}, "PBEsol": {"overlap_of_the_atoms'_spins": 0.92, "shells_with_the_same_sign_of_a": "8 of 8", "same_strongest_shell": true, "mean_change_in_the_largest_principal_value_percent": 21}}, "host_crystal": {"space_group": "P6_3mc", "primitive_cell_Å": ["3.1071 0.0000 0.0000", "-1.5536 2.6908 0.0000", "0.0000 0.0000 4.9789"], "supercell_matrix": [[-4, 0, 0], [1, -2, 2], [2, 5, 0]], "nearest_image_Å": 12.4}, "run_times": ["a rough start in PBEsol or PBEsol+U, an HSE06 relaxation, and the couplings in HSE06 and then in the three other methods, and in PBEsol on a mesh, in VASP (160 atoms): 2,852 s on 16 vCPUs (Intel Xeon)."]}